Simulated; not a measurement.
{"formula": "Nb3SBr3Cl4", "space_group": "P3m1", "property": "electric field gradients and quadrupole couplings", "method": {"name": "r²SCAN+rVV10", "program": "dft", "known_error": "In our tests on 74 crystals, 83 quadrupole couplings of various elements lay typically 10% from the measured ones, and within 25% four times in five, though small ones can be far off."}, "notes": ["The gradients are for atoms at rest. Vzz is the tensor's principal value of largest size. A coupling is the size of eQVzz/h, for the isotope's tabulated quadrupole moment Q (Stone, IAEA, INDC(NDS)-0833, 2021). A site's number counts its element's sites in the structure's order."], "caution": "The crystal's structure or ground state is in some doubt; see the notes after the results.", "structure": {"cell": {"a": 6.915, "c": 6.214}, "sites": [["Nb", "3d", 0.1386, 0.8614, 0], ["S", "1a", 0, 0, 0.2768], ["Br", "3d", 0.8291, 0.1709, 0.7254], ["Cl", "1b", "1/3", "2/3", 0.7902], ["Cl", "3d", 0.4999, 0.5001, 0.2143]], "relaxed_in": "r²SCAN+rVV10", "starting_structure": "a calculated one, made by putting other elements into a structure from the Materials Project or the Crystallography Open Database and relaxing it with the learned potential PET-OMat"}, "values": {"sites": {"Nb": {"Vzz_1e21_V_per_m2": -10.3, "asymmetry": 0.01, "isotope": "93Nb", "quadrupole_coupling_size_MHz": 79.6, "highest_NQR_line_MHz": 13.3}, "S": {"Vzz_1e21_V_per_m2": -1.79, "asymmetry": 0.0, "isotope": "33S", "quadrupole_coupling_size_MHz": 3.0, "highest_NQR_line_MHz": 1.5}, "Br": {"Vzz_1e21_V_per_m2": -12.4, "asymmetry": 0.58, "isotope": "79Br", "quadrupole_coupling_size_MHz": 92.7, "highest_NQR_line_MHz": 48.9}, "Cl1": {"Vzz_1e21_V_per_m2": -4.56, "asymmetry": 0.0, "Vzz_axis": "along c", "isotope": "35Cl", "quadrupole_coupling_size_MHz": 9.01, "highest_NQR_line_MHz": 4.51}, "Cl2": {"Vzz_1e21_V_per_m2": 8.49, "asymmetry": 0.72, "Vzz_axis": "at right angles to c", "isotope": "35Cl", "quadrupole_coupling_size_MHz": 16.8, "highest_NQR_line_MHz": 9.08}}}, "ground_state": {"method": "r²SCAN+rVV10", "program": "dft", "energy_above_hull_meV_per_atom": 19, "magnetic_order": "none"}, "notes_on_the_results": {"notes": ["By Löwdin's projections, Cl1's p orbital along the axis of Vzz holds 1.86 electrons, and the two across it 1.78 each on average; Cl2's p orbital along the axis of Vzz holds 1.70 electrons, and the two across it 1.85 each on average. These counts move charge from anions to cations, so they compare only between sites with like neighbours, and to about 0.03 electron. In our tests an imbalance of under 0.2 electron followed the gradient poorly.", "The remaining notes are on the crystal's structure and ground state.", "At its size, the gap in r²SCAN+rVV10 is typically 20 to 40% too narrow, by our tests, and can be under half the real one."]}, "run_times": {"this_property": ["r²SCAN+rVV10 single point with electric field gradients (11 atoms, 180 k-points): 35 s on 4 vCPUs (Intel Xeon).", "r²SCAN+rVV10 single point (11 atoms, 180 k-points): 64 s on 4 vCPUs (Intel Xeon).", "Together these used 6.6 vCPU-minutes."]}}